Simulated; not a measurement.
{"what": "The least recoil energy that knocks AlCl off a surface, as in sputtering and in the ion step of plasma atomic layer etching", "surface": "bare α-Al₂O₃(0001), then modified (O replaced by 2 Cl: 10 in the cell, or 7.3 per nm²)", "kick": "It's given to the group AlCl, led by its Al, with ligands that it shared with its neighbours, along the outward normal. All its atoms get the same velocity, whereas a real collision usually hits one. Of a recoil of the Al alone, only 43% would be the motion of the group as a whole, so its threshold could be quite different.", "series": "Other records change the material, its ending, the modifier, its coverage, the kicked atoms or the angle.", "method": "Born–Oppenheimer molecular dynamics in plane-wave PAW DFT, with r²SCAN in VASP, a cutoff of 400 eV and no dipole correction. It has Γ alone, Gaussian smearing of 0.08 eV, whose free energy it follows, and the PAW files Al, Cl and O.", "search": "The kicked atoms are given one common velocity, and the rest start still, at 0 K. Velocity Verlet moves them on VASP's forces, with no thermostat and a time step that keeps each move under about 0.1 Å. As bonds stretch, the electrons are solved again from spin-polarised starts, and a lower state is taken. A trial near the threshold then goes back to about where that state became the lower. The energy that it still gains is added to the outward motion of the kicked atoms and their ligands. A trial ends once the leading atom has turned back, or has come clear, with whatever it carries, by 2.5 Å more than the covalent radii's sum and at least 4 Å, or by 0.8 Å less once it's over the whole slab and pulled by under 0.2 eV/Å. One that does neither in 1.6 ps or 700 steps, or that nears the slab's next image, counts as not leaving. One that is clear counts as leaving if it has energy to spare. That is its kinetic energy along the normal, less the binding that remains and the numerical drift of the total energy, of which a hot molecule, or one with atoms that weren't kicked, is charged only its rise's share. The binding comes from the slab and the fragment calculated apart, each neutral and as it stands. Kicks are tried until one that takes it off and one that doesn't lie within 6%. That assumes that a stronger kick never does less, which can fail where the atom runs into others or can take them with it. Where that seemed likely, a weaker kick was tried too.", "limits": "This is one site and one direction, and counts only the first flight. What leaves is taken to be neutral, and the electrons stay in their lowest state that was found. Their total spin is free to change, which a real flight may be too quick for, and would then cost more. There are no vibrations, which would spread the threshold, and no spin–orbit coupling, which would lower it for a heavy open-shell atom. It isn't the ion energy at which sputtering begins, since an ion passes on only part of its energy, and that has to be turned outwards.", "check_against_measurements": "Three thresholds in r²SCAN were checked against electron-beam damage. A threshold's largest part is the energy to free an atom, which was checked by 24 elements' cohesive energies, without zero-point or spin–orbit terms. In r²SCAN those are a mean of 0.36 eV (6%) off, and the differences between elements 0.51 eV (25%), of which 94% have the right sign. The three thresholds meet the marks that were set beforehand, and those differences miss theirs, of 20%. Neither check has a surface of this sort, so it's unchecked.", "slab": "Al₅₆Cl₂₀O₇₄, over 137 Å². The slab was cut from the bulk crystal, with 4 Al–O₃–Al layers, of which the lowest is held. Its back is bare and relaxed. The modified layer is the lowest, in r²SCAN+rVV10 in our DFT code, of those that learned potentials proposed after 13,382 trial structures. A plasma leaves a layer that is less ordered, and often thicker. Its lattice is r²SCAN+rVV10's, from our DFT code. Its free atoms were relaxed in r²SCAN in VASP, to a largest force of 0.04 eV/Å.", "threshold_in_r²SCAN": {"eV": 11.4, "between_eV": [11.4, 12.03], "found": "where the spare energy vanishes, by interpolation", "the_Al_leaves_just_above_it_as": "AlCl₃"}, "the_kicked_atoms": {"about": "In r²SCAN, before the kick. Bonds are judged by distance, up to 1.25 times the covalent radii's sum, but none is counted between a compound's cations, and only one for an H on a non-metal. Bader's charges scatter by about 0.1 e between like atoms.", "kicked_mass_Da": 62.4, "depth_of_the_Al_under_the_highest_atom_Å": 4.92, "bonds_to_the_rest_Å": {"Al–O": [1.76, 1.78, 2.1], "Al–Cl": [2.26], "Cl–Al": [2.35]}, "bonds_within_the_group_Å": {"Al–Cl": [2.26]}, "in_the_way": "Going straight, a kicked Al would pass 1.87 Å from Cl 144. They're 2.26 Å apart at rest, and their covalent radii sum to 2.23. That atom is carried off too.", "Bader_charges_e": {"the_kicked_Al": 2.47, "the_whole_group": 1.66, "mean_of_the_atoms_that_hold_it": {"Al": 2.48, "Cl": -0.82, "O": -1.65}}, "the_slab's_gap_on_these_k_points_eV": 3.89}, "frozen_removal_energy": {"about": "The energy to take the kicked atoms far away with every atom frozen, theirs and the slab's, as single points on the r²SCAN structure. The slab and the free atoms are each neutral, and each the lowest that a few starting spins led to. The other methods start from r²SCAN's electronic states, and only rVV10 has long-range dispersion. Nothing relaxes, so it's more than a desorption energy.", "eV": {"r²SCAN": 11.94, "r²SCAN+rVV10": 12.32, "PBEsol": 11.52, "RPBE": 9.76, "HSE06": 11.75}, "the_methods": "agree that it costs energy", "spread_eV": 2.56, "spread_%_of_r²SCAN's": 21.4, "moments_in_r²SCAN_μB": {"free AlCl": 0, "the slab that is left": 2.0}}, "trials_in_r²SCAN": [{"kick_eV": 9.349, "outcome": "the Al turned back", "after_fs": 94, "steps_calculated": 38, "highest_rise_of_the_group's_centre_Å": 1.79, "drift_of_the_total_energy_%_of_the_kick": 1.3}, {"kick_eV": 11.4, "outcome": "AlCl₃ comes clear, but would fall back", "after_fs": 906, "steps_calculated": 311, "highest_rise_of_the_group's_centre_Å": 7.53, "binding_that_remains_eV": 0.07, "spare_eV": -0.03, "drift_of_the_total_energy_%_of_the_kick": 10.2}, {"kick_eV": 12.03, "outcome": "AlCl₃ leaves", "after_fs": 641, "steps_calculated": 224, "highest_rise_of_the_group's_centre_Å": 8.72, "binding_that_remains_eV": 0.05, "spare_eV": 0.76, "drift_of_the_total_energy_%_of_the_kick": 7.4}, {"kick_eV": 15.49, "outcome": "AlCl₃ leaves", "after_fs": 310, "steps_calculated": 134, "highest_rise_of_the_group's_centre_Å": 6.91, "binding_that_remains_eV": 0.01, "spare_eV": 2.23, "drift_of_the_total_energy_%_of_the_kick": 3.4}, {"kick_eV": 17.02, "outcome": "AlCl₃ leaves", "after_fs": 286, "steps_calculated": 140, "highest_rise_of_the_group's_centre_Å": 6.81, "binding_that_remains_eV": 0.06, "spare_eV": 2.75, "drift_of_the_total_energy_%_of_the_kick": 3.4}], "the_slowest_flight_that_left": {"about": "In r²SCAN, after the kick of 12.03 eV. The rise, the kinetic energy and the pull are along the normal, for the centre of mass of the kicked atoms with any ligands that hung on them, less any that have broken away. Their moment is that within the PAW spheres, which hold only part of it.", "columns": ["fs", "rise_Å", "kinetic_energy_eV", "the_cell's_potential_energy_eV", "pull_back_eV_per_Å", "moment_μB"], "rows": [[8.79, 0.52, 9.89, 2.0, 6.6, 0.0], [18.42, 1.0, 6.65, 4.34, 6.27, 0.0], [31.55, 1.52, 3.76, 6.5, 4.91, 0.0], [48.98, 2.01, 1.79, 7.86, 2.96, 0.0], [75.94, 2.52, 0.8, 7.48, 0.22, 0.0], [102.94, 3.01, 1.33, 7.48, 0.17, 0.0], [129.91, 3.51, 0.66, 7.91, 2.62, 0.0], [183.91, 4.03, 0.5, 8.17, -1.14, 0.0], [216.91, 4.52, 0.74, 8.23, 1.67, 0.0], [279.9, 5.01, 0.53, 7.56, -1.92, 0.0], [324.37, 5.5, 0.19, 7.93, -0.8, 0.0], [372.36, 6.0, 0.12, 7.36, 1.33, 0.0], [414.36, 6.51, 0.73, 7.91, 3.42, 0.0], [465.23, 7.01, 0.38, 6.74, 0.08, 0.0], [521.4, 7.51, 0.45, 7.73, 1.93, 0.0], [578.4, 8.0, 0.6, 7.0, 1.7, 0.0], [626.36, 8.51, 0.65, 7.68, -0.37, 0.0]], "hardest_pull_eV_per_Å": 6.9, "at_a_rise_of_Å": 0.68, "as_AlCl₃_comes_clear": {"angle_from_the_normal_deg": 8, "kinetic_energy_of_its_sideways_motion_eV": 0.03, "kinetic_energy_of_its_rotation_and_vibration_eV": 1.23, "kinetic_energy_of_the_slab_eV": 3.46, "largest_move_of_an_atom_of_the_slab_Å": 3.71}}, "tests_of_the_method": {"The frozen removal energy in r²SCAN on a shifted 2×2 mesh": {"eV": 11.96, "difference_eV": 0.01, "difference_%": 0.1}}, "structure": {"about": "In Å, with atoms counted from 0.", "cell": [[12.576, 0.0, 0.0], [-6.288, 10.891, 0.0], [0.0, 0.0, 26.5]], "symbols": ["Al", "Al", "Al", "Al", "Al", "Al", "Al", "O", "O", "O", "O", "O", "O", "O", "O", "O", "O", "O", "O", "O", "O", "O", "O", "O", "O", "O", "O", "O", "Al", "Al", "Al", "Al", "Al", "Al", "Al", "Al", "Al", "Al", "Al", "Al", "Al", "Al", "O", "O", "O", "O", "O", "O", "O", "O", "O", "O", "O", "O", "O", "O", "O", "O", "O", "O", "O", "O", "O", "Al", "Al", "Al", "Al", "Al", "Al", "Al", "Al", "Al", "Al", "Al", "Al", "Al", "Al", "O", "O", "O", "O", "O", "O", "O", "O", "O", "O", "O", "O", "O", "O", "O", "O", "O", "O", "O", "O", "O", "Al", "Al", "Al", "Al", "Al", "Al", "Al", "Al", "Al", "Al", "Al", "Al", "Al", "Al", "O", "O", "O", "O", "O", "O", "O", "O", "O", "Al", "Al", "Al", "Al", "Al", "Al", "Al", "Cl", "O", "Cl", "Cl", "Cl", "Cl", "Cl", "Cl", "Cl", "O", "Cl", "Cl", "Cl", "Cl", "Cl", "Cl", "Cl", "Cl", "Cl", "Cl", "Cl", "Cl"], "positions": [[0.001, 0.0, 2.0], [-0.897, 4.668, 2.0], [-1.796, 9.335, 2.0], [3.594, 3.112, 2.0], [2.696, 7.78, 2.0], [8.085, 1.556, 2.0], [7.187, 6.224, 2.0], [-3.37, 9.925, 2.137], [2.019, 3.702, 2.137], [1.121, 8.369, 2.137], [6.511, 2.146, 2.137], [5.612, 6.814, 2.137], [11.002, 0.59, 2.137], [-2.472, 5.258, 2.137], [3.871, 1.453, 2.137], [2.972, 6.121, 2.137], [2.074, 10.788, 2.137], [7.464, 4.565, 2.137], [6.565, 9.233, 2.137], [-0.621, 3.009, 2.137], [-1.519, 7.677, 2.137], [1.299, 1.069, 2.137], [0.401, 5.737, 2.137], [-0.498, 10.404, 2.137], [4.892, 4.181, 2.137], [3.994, 8.848, 2.137], [9.383, 2.625, 2.137], [-4.091, 7.293, 2.137], [0.899, 2.594, 3.002], [0.001, 7.261, 3.002], [5.39, 1.038, 3.002], [4.492, 5.705, 3.002], [3.594, 10.373, 3.002], [8.984, 4.149, 3.002], [-4.49, 8.817, 3.002], [2.7, 0.511, 3.281], [1.799, 5.201, 3.294], [0.892, 9.846, 3.29], [6.284, 3.636, 3.265], [5.388, 8.298, 3.287], [10.793, 2.073, 3.068], [-2.68, 6.747, 3.289], [0.627, 4.043, 4.307], [-0.306, 8.722, 4.33], [5.116, 2.5, 4.269], [4.209, 7.165, 4.308], [9.65, 1.034, 4.312], [8.701, 5.572, 4.259], [-4.782, 10.292, 4.284], [-0.308, 1.597, 4.282], [-1.12, 6.296, 4.287], [4.286, 0.078, 4.259], [3.378, 4.732, 4.3], [2.491, 9.443, 4.294], [7.878, 3.181, 4.231], [6.989, 7.816, 4.255], [2.298, 2.132, 4.299], [1.417, 6.819, 4.255], [6.798, 0.543, 4.27], [5.879, 5.222, 4.273], [4.983, 9.896, 4.278], [10.464, 3.538, 4.329], [-3.083, 8.326, 4.274], [0.034, -0.095, 5.319], [-0.844, 4.747, 5.354], [-1.829, 9.375, 5.152], [3.66, 3.141, 5.203], [2.675, 7.781, 5.198], [8.005, 1.57, 5.168], [7.168, 6.207, 5.133], [1.051, 2.674, 5.588], [0.012, 7.337, 5.681], [5.41, 1.05, 5.631], [4.478, 5.709, 5.648], [3.598, 10.318, 5.652], [8.911, 4.199, 5.608], [-4.478, 8.76, 5.614], [-0.552, 3.008, 6.398], [-1.58, 7.849, 6.656], [3.871, 1.657, 6.411], [2.974, 6.342, 6.495], [8.448, 0.164, 6.502], [7.416, 4.776, 6.437], [6.588, 9.356, 6.407], [1.09, 1.084, 6.561], [0.238, 5.712, 6.413], [-0.715, 10.345, 6.518], [4.709, 4.098, 6.529], [3.842, 8.765, 6.511], [9.205, 2.546, 6.332], [8.361, 7.145, 6.467], [-3.192, 9.814, 6.36], [2.245, 3.638, 6.595], [1.345, 8.344, 6.488], [6.727, 2.073, 6.39], [5.856, 6.688, 6.469], [11.19, 0.536, 6.373], [-2.311, 5.057, 6.369], [2.685, 0.479, 7.298], [1.641, 5.269, 7.382], [0.966, 9.994, 7.602], [6.318, 3.599, 7.402], [5.433, 8.279, 7.272], [10.769, 2.075, 5.549], [-2.643, 6.445, 7.353], [-0.258, 1.732, 7.836], [1.922, 0.53, 13.16], [-1.738, 9.396, 7.749], [3.687, 2.948, 7.835], [2.758, 7.786, 7.814], [8.367, 1.659, 7.735], [7.291, 6.238, 7.7], [2.72, 1.726, 8.648], [1.522, 6.671, 8.565], [7.205, 0.633, 8.627], [6.29, 5.23, 8.828], [-0.265, 9.084, 8.65], [4.365, 7.414, 8.541], [8.769, 5.705, 8.54], [2.274, 9.25, 8.78], [7.733, 3.111, 8.629], [2.868, 0.556, 9.995], [0.385, 7.669, 9.422], [6.389, 1.85, 9.638], [4.925, 6.123, 9.593], [2.586, 9.735, 10.453], [7.997, 4.569, 9.729], [-3.03, 5.145, 12.666], [7.017, 8.102, 8.978], [5.272, 2.659, 8.54], [0.297, 3.646, 8.954], [0.417, 0.267, 9.371], [2.319, -1.06, 11.626], [-3.882, 4.149, 14.287], [-4.49, 6.312, 11.502], [4.746, 6.238, 11.665], [-0.029, 0.463, 13.879], [-2.924, 10.287, 8.684], [3.228, 4.612, 9.331], [-1.302, 6.251, 13.093], [4.514, 9.466, 11.18], [3.474, 0.545, 14.555], [6.621, 3.413, 11.249], [-1.486, 6.59, 9.514], [4.971, 0.623, 10.905], [2.143, 2.135, 11.647], [1.197, 8.121, 11.405], [3.976, 12.341, 8.928], [-2.695, 3.791, 10.935], [1.858, 11.467, 11.467]], "held_atoms": [0, 1, 2, 3, 4, 5, 6, 7, 8, 9, 10, 11, 12, 13, 14, 15, 16, 17, 18, 19, 20, 21, 22, 23, 24, 25, 26, 27, 28, 29, 30, 31, 32, 33, 34], "kicked_atoms": [123, 142], "direction_of_the_kick": [0, 0, 1], "moves_of_over_0.2_Å_by_the_end_of_the_trial_at_12.03_eV": {"Al 100": [-0.02, -0.03, -0.22], "Al 101": [-0.25, -0.18, 0.11], "Al 106": [0.54, -0.3, -0.01], "Al 108": [-0.15, -0.15, 0.04], "Al 110": [-0.21, -0.02, 0.01], "O 112": [-0.33, -0.16, -0.07], "O 116": [-0.1, 0.18, 0.19], "O 119": [-0.29, -0.18, 0.12], "Al 121": [-0.4, -0.18, -0.12], "Al 123": [-0.13, -1.2, 9.39], "Al 125": [-1.57, 0.55, -0.51], "Al 126": [-0.13, -0.22, -0.1], "Al 127": [-0.89, -0.99, 0.29], "Cl 128": [-0.14, -0.16, 0.12], "O 129": [-0.21, -0.13, 0.04], "Cl 131": [-0.16, -0.04, 0.52], "Cl 132": [0.63, -0.2, 0.02], "Cl 133": [-0.13, -1.55, 0.07], "Cl 134": [-1.26, -2.31, 0.15], "Cl 135": [-0.11, 0.37, -0.11], "Cl 136": [0.43, -0.34, -0.15], "Cl 139": [-2.18, -0.25, 0.69], "Cl 140": [-3.09, 2.0, 0.46], "Cl 141": [0.21, -0.16, 0.18], "Cl 142": [-1.92, -4.04, 8.21], "Cl 144": [1.59, 1.66, 6.6], "Cl 145": [0.59, -0.28, -0.05], "Cl 146": [-0.54, 0.35, 0.03], "Cl 149": [-0.45, -0.83, 8.89]}}, "run_times": ["r²SCAN relaxation in VASP (150 atoms): 1,207 s on 32 vCPUs (AMD EPYC).", "single point in VASP (r²SCAN), 8 runs (146 to 150 atoms): 77 to 1,097 s each on 32 vCPUs (AMD EPYC, Intel Xeon).", "single points of a free atom or molecule in VASP, in several spin states (r²SCAN), 5 runs (2 to 4 atoms): 30 to 90 s each on 16 vCPUs (AMD EPYC, Intel Xeon).", "a leg of a r²SCAN trajectory in VASP, 19 runs (150 atoms): 3,008 to 5,440 s each on 32 vCPUs (AMD EPYC, Intel Xeon).", "single points in VASP (r²SCAN, r²SCAN+rVV10, PBEsol, RPBE), 2 runs (148 to 150 atoms): 201 to 574 s each on 32 vCPUs (AMD EPYC, Intel Xeon).", "single points of a free atom or molecule in VASP, in several spin states (r²SCAN, r²SCAN+rVV10, PBEsol, RPBE) (2 atoms): 52 s on 16 vCPUs (Intel Xeon).", "r²SCAN single point in VASP, with Bader's charges by critic2 (150 atoms): 213 s on 32 vCPUs (AMD EPYC).", "single points in VASP (r²SCAN, HSE06), 2 runs (148 to 150 atoms): 1,236 to 2,510 s each on 32 vCPUs (AMD EPYC, Intel Xeon).", "single points of a free atom or molecule in VASP, in several spin states (r²SCAN, HSE06) (2 atoms): 46 s on 16 vCPUs (AMD EPYC)."]}